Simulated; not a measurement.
{"title": "GeBr₂ leaving (*Ge)GeBr₃, on Ge(100)-(2×1), with one H on each dimer atom (after 2 HBr)", "sort": "elimination of a divalent product", "process": "chemical etching, by neutral molecules or atoms in a vacuum, with no ions, light or solvent", "equation": "(*Ge)GeBr₃ → *GeBr + GeBr₂(g)", "notation": "A star marks an atom that is bound to the rest of the solid, a dot a dangling bond, and (g) one molecule or atom in the gas.", "surface": "Ge(100)-(2×1), with one H on each dimer atom. On the reacting Ge atom, Br took the place of H. The surface had already been through (*Ge)₂(*GeH)GeBr + HBr(g) → (*Ge)₂GeBr₂ + *GeH₂. Then came (*Ge)₂GeBr₂ + HBr(g) → (*Ge)GeBr₃ + *GeH. Each earlier step gave the lowest such product that a search found, whatever its barrier.", "series": [{"series": "A surface atom hands back one end group and leaves with two (the atom's end groups: Br₃; the atom's bonds to the solid: 1; the earlier steps: 2 × HBr; the group that moves: Br)", "what_changes": "the surface and its site", "here": "Ge(100)-(2×1), with one H on each dimer atom; site 1; (*Ge)GeBr₃"}, {"series": "A surface atom hands back one end group and leaves with two (the surface: Ge(100)-(2×1), with one H on each dimer atom; the site: 1; the atom's end groups: X₃; the atom's bonds to the solid: 1; the earlier steps: 2 × HX; the group that moves: X)", "what_changes": "the halogen X", "here": "Br"}], "method": {"slab": "The slab was cut from the bulk crystal, with 7 atomic layers and an H-capped back. The lowest 2 layers and their H are held. For this record DFT relaxed all but the 32 held atoms of the slab's 84 (Ge₅₆H₂₅Br₃), in a periodic cell of 11.31 by 11.31 Å at 90° (1.28 nm²) that is 27.5 Å high. The cell's sides and the held atoms' places were set beforehand, with our DFT code, another plane-wave PAW code.", "dft": "Plane-wave PAW DFT in VASP 6.6.1, with a cutoff of 500 eV, a 2×2 mesh of k-points shifted from Γ by 0.5 and 0.5 of a step, Gaussian smearing of 0.01 eV and a dipole correction. Each gas is one molecule in a box, at the same cutoff. The PAW datasets are VASP's Br_GW, Ge_GW, Ge_d and H_GW, whose projectors are applied in real space on slabs. Of an element's two, the one with the d shell as valence is for its atoms in the bonds that the search named, those that leave, those bound to N, O or F before the step, and a gas's. Structures were converged on r²SCAN+rVV10's own forces, to 0.045 eV/Å unless a doubt says otherwise, by our optimiser, in which a learned potential only chooses the next point. Each energy is then a single point from a fresh start, with its total moment held at a whole number. Where a closed shell on a slab had orbitals that polarise easily, or a narrow gap, a start with opposed moments was tried too, and a triplet if that won, if the gap was narrow or, in r²SCAN+rVV10, if one atom had filled and empty levels close together. A molecule with a small gap was tried at other total moments. Other methods began from r²SCAN+rVV10's moments, and on a slab kept an open shell's total. The lowest state is given, and that search can miss a lower one. The values in HSE06-D3(BJ), rev-vdW-DF2 and RPBE are such single points on r²SCAN+rVV10's structures, and not those methods' own minima or saddles. RPBE has no dispersion term, so can put a state that dispersion binds, as it does a large adsorbed molecule, far too high. Short launches in RPBE start each run, seed its spins, and print the charges of r²SCAN+rVV10's orbitals, which they then hold still. Their energies and forces, of which VASP can warn, aren't used. HSE06's exact exchange is on VASP's coarser grid (PRECFOCK = Fast), which by an estimate puts about 1% of such cases off by 0.02 to 0.05 eV, or over 10% of a small value.", "search": "Paths were searched with the potential PET-MAD (PET-MAD-S 1.6, learned from r²SCAN without spin), with D3(BJ) added. From 3 choices of reacting atoms it relaxed 96 poses with the bonds half made, tried to climb from 2 of them to saddles, and drove the bonds from 10 other starts, and found 12 paths, repeats included. 6 of the lowest paths were then tried in DFT. The record gives the lowest, preferring those without side reactions. Each saddle has a negative curvature in DFT, and was followed down on both sides. A lower path, or another reaction altogether, may exist. Beside those counts, a second search from 22 new starts, with another learned potential, offered DFT two further paths. The lowest product was also sought by a second search, from new starts.", "clusters": "A value “on a cluster” is the slab's in HSE06-D3(BJ), plus the named method's less HSE06-D3(BJ)'s on H9Br3Ge5, which is cut from each structure around the reacting atoms, with H on its 8 cut bonds. A gas is its own cluster. Those runs are PySCF's, all-electron and scalar-relativistic (X2C), with density fitting and no counterpoise correction. The functionals are in x2c-TZVPPall with added diffuse functions, and the VV10 and rVV10 terms are evaluated on densities that were converged without them. Whatever the cluster leaves out, such as most of a molecule's binding by dispersion, stays the hybrid's. As a test of the cut, the change from r²SCAN+rVV10 to HSE06-D3(BJ) in the reaction energy differs by 0.19 eV between cluster and slab, or 17% of that value. In six steps of deposition, ωB97M-V's values on a cluster lay a mean 0.07 eV (6%) from its values on the whole slab in our DFT code, mostly binding more, and 0.19 eV (25%) for one adsorption.", "zero_point_terms": "They are harmonic, from the vibrations of 9 atoms at and around the reacting bonds, with all the others held. DFT's are from central differences of 0.03 Å, which soften the turning of an X–H, so that a free H₂'s or HF's reads up to about 200i cm⁻¹. "}, "known_errors": ["Against seven measured activation energies of eliminations from silanes, halodisilanes and germanes in the gas, r²SCAN+rVV10 with zero-point terms was off by 0.18 eV on average (8%), and missed our mark on the changes between like reactions (0.28 eV off, or about 100% of their mean size). On those molecules ωB97M-V (7%) and CCSD(T) (5%) met our marks. Taking SiF₂, SiCl₂, GeCl₂ or GeBr₂ out of a whole dimer on a perfect (100) terrace needed about twice the energy that their measured desorption temperatures imply (2.1 eV or 93% more, for an assumed prefactor of 10¹⁴ per second), which missed our mark, so a real face probably loses them by another route. These checks, and any counts of repeated searches, are from calculations in our DFT code, another code. The quickest 26 of 28 steps that were searched afresh in both codes had the same sort of outcome, though in one a search found only a part of the path. Their r²SCAN+rVV10 barriers and other energies differed by a mean 0.018 eV (under 2%), and by at most 0.05 eV but for two reaction energies (0.13 and 0.28 eV), whose searches probably found different products. The other 2 weren't compared.", "In a random 44 steps with a whole barrier, a harder search from another seed moved that by a mean 0.04 eV (3%), and lowered no highest saddle by over 0.05 eV, but in two it found only a barrier 0.3 or 0.5 eV (5 or 48%) higher. Of eight with a partial or stray path, it lowered one by 1.05 eV (75% of those barriers' mean). Of 11 with no barrier, it gave a saddle in one. ", "Energies are electronic ones, extrapolated to no smearing, with no zero-point, thermal or entropy terms and no spin–orbit coupling. They hold for this slab and coverage, and the slab's size wasn't varied for this case.", "A surface that earlier steps prepared may not be in its lowest form. ", "The earlier steps leave the group in a pit, where its neighbours' new atoms can press on it, and its leaving relieves that strain. "], "reacting_bonds": {"mechanism_searched": "The reacting Ge atom hands Br to the Ge atom below it, and leaves.", "site_and_mechanism": "directly", "bonds_to_form": ["Ge41–Br81"], "bonds_to_break": ["Ge49–Br81", "Ge49–Ge41"]}, "outcome": "One saddle was found on the path. After that the new bonds are made, but what leaves had to be dragged off, and fell back when it was let go, so the path's end is no minimum. The path's end lies 0.16 eV above the saddle, so the whole step needs more than its barrier. The step's largest rise is from the surface before the step to the products apart.", "values": [{"quantity": "barrier, for a part of the step", "definition": "The energy of the saddle less that of the surface before the step.", "eV": {"r²SCAN+rVV10": 0.69, "HSE06-D3(BJ)": 0.71, "rev-vdW-DF2": 0.43, "RPBE": 0.56, "ωB97M-V on a cluster": 0.72}, "agreement": "The slab's 3 methods with dispersion span 0.28 eV, or 41% of r²SCAN+rVV10's value.", "zero_point_term_to_add_eV": {"r²SCAN+rVV10": -0.03}}, {"quantity": "largest rise", "definition": "Each method's own largest rise from one state to a later one, between the reactants and the products, among the states that it calculated. In r²SCAN+rVV10 it's from the surface before the step to the products apart.", "eV": {"r²SCAN+rVV10": 1.09, "HSE06-D3(BJ)": 1.29, "rev-vdW-DF2": 0.88, "RPBE": 0.56, "ωB97M-V on a cluster": 1.08}, "agreement": "The slab's 3 methods with dispersion span 0.41 eV, or 38% of r²SCAN+rVV10's value.", "zero_point_term_to_add_eV": {"r²SCAN+rVV10": -0.03}}, {"quantity": "reaction energy", "definition": "The energy of the products apart less that of the surface before the step. It's negative where the step releases energy. The surface after was relaxed from this path's end, and may not be in its lowest form.", "eV": {"r²SCAN+rVV10": 1.09, "HSE06-D3(BJ)": 1.29, "rev-vdW-DF2": 0.88, "RPBE": -0.15, "ωB97M-V on a cluster": 1.08}, "agreement": "The slab's 3 methods with dispersion agree on the sign, and span 0.41 eV, or 38% of r²SCAN+rVV10's value. RPBE, without dispersion, has the opposite sign to r²SCAN+rVV10.", "zero_point_term_to_add_eV": {"r²SCAN+rVV10": -0.03}}], "notes": ["Where two minima follow each other on the path, the saddle between them wasn't located. They can differ in conformation or in bonding.", "A separate search over sites and conformers found no product of this equation alone that lies more than 0.05 eV below this path's.", "No rate is given, since the barrier or the vibrations that were calculated don't support one."], "states": {"about": "All of these are r²SCAN+rVV10's, unless a key names another method. An atom's number is its place in the cell, and a bonded neighbour is any atom within about 1.3 times the sum of the covalent radii, which at a saddle can be a mere contact. Energies count from the surface before the step, with any arriving gas far away. An imaginary wavenumber is from DFT's curvature along a direction that the optimiser's model gave, so its size is roughly a lower limit. Stiff vibrations are the harmonic ones above 1300 cm⁻¹, of the atoms around the reacting bonds alone. A slab's gap and edges are those of the whole thin slab at its k-points, surface states and underside included, so they aren't the material's own. Those points omit Γ, so they can overstate even the slab's gap, and serve only to compare states. Where a molecule has no bound empty level, its LUMO is a state of its box. The dipole is the whole cell's, and is positive where its positive end is on top. Bader's charges are left out where their basins were doubtful, and on a slab with covalent bonds between like atoms, where their signs can mislead. Hirshfeld's are on another scale, and are usually several times smaller. ", "in_order": [{"state": "the surface before the step", "is": "a minimum", "energy_eV": 0.0, "lengths_Å": {"Ge41–Br81": 4.06, "Ge49–Br81": 2.34, "Ge49–Ge41": 2.55}, "stiff_vibrations_per_cm": [2128], "bonded_neighbours_Å": {"Ge41": "Ge56 2.46, Ge33 2.49, Ge36 2.50, Ge49 2.55", "Ge49": "Br81 2.34, Br80 2.34, Br83 2.35, Ge41 2.55", "Br81": "Ge49 2.34"}, "hirshfeld_charges_e": {"Ge41": 0.03, "Ge49": 0.24, "Br81": -0.08}, "gap_eV": {"r²SCAN+rVV10": 1.34, "HSE06-D3(BJ)": 1.73}, "band_edges_from_the_vacuum_eV": {"r²SCAN+rVV10": {"highest_filled": -5.46, "lowest_empty": -4.12}, "HSE06-D3(BJ)": {"highest_filled": -5.65, "lowest_empty": -3.92}}, "dipole_e_Å": -0.39}, {"state": "the path's start", "is": "a minimum", "energy_eV": 0.01, "lengths_Å": {"Ge41–Br81": 3.98, "Ge49–Br81": 2.34, "Ge49–Ge41": 2.54}}, {"state": "the saddle", "is": "a saddle", "energy_eV": 0.69, "lengths_Å": {"Ge41–Br81": 2.95, "Ge49–Br81": 2.56, "Ge49–Ge41": 3.01}, "angles_deg": {"Ge49–Br81–Ge41": 66, "Ge49–Ge41–Br81": 51}, "stiff_vibrations_per_cm": [2122], "bonded_neighbours_Å": {"Ge41": "Ge56 2.44, Ge36 2.47, Ge33 2.49, Ge49 3.01, Br81 2.95", "Ge49": "Br80 2.37, Br83 2.41, Br81 2.56, Ge41 3.01", "Br81": "Ge49 2.56, Ge41 2.95"}, "hirshfeld_charges_e": {"Ge41": 0.1, "Ge49": 0.19, "Br81": -0.07}, "gap_eV": {"r²SCAN+rVV10": 0.92, "HSE06-D3(BJ)": 1.27}, "dipole_e_Å": -0.61}, {"state": "intermediate 1", "is": "a minimum", "energy_eV": 0.48, "lengths_Å": {"Ge41–Br81": 2.5, "Ge49–Br81": 2.79, "Ge49–Ge41": 3.66}}, {"state": "the path's end", "is": "no minimum, but the point to which the atoms were dragged", "energy_eV": 0.85, "lengths_Å": {"Ge41–Br81": 2.43, "Ge49–Br81": 3.57, "Ge49–Ge41": 5.98}}, {"state": "the surface after the step", "is": "a minimum", "lengths_Å": {"Ge41–Br81": 2.4}, "stiff_vibrations_per_cm": [2105], "bonded_neighbours_Å": {"Ge41": "Br81 2.40, Ge56 2.43, Ge33 2.46, Ge36 2.51", "Br81": "Ge41 2.40"}, "hirshfeld_charges_e": {"Ge41": 0.09, "Br81": -0.1}, "gap_eV": {"r²SCAN+rVV10": 1.49, "HSE06-D3(BJ)": 1.86}, "band_edges_from_the_vacuum_eV": {"r²SCAN+rVV10": {"highest_filled": -5.13, "lowest_empty": -3.64}, "HSE06-D3(BJ)": {"highest_filled": -5.33, "lowest_empty": -3.47}}, "dipole_e_Å": -0.15}, {"state": "the leaving gas", "is": "a molecule of GeBr₂", "bonded_neighbours_Å": {"Ge49": "Br83 2.34, Br80 2.34"}, "hirshfeld_charges_e": {"Ge49": 0.31}, "homo_lumo_gap_eV": {"r²SCAN+rVV10": 3.19, "HSE06-D3(BJ)": 3.88}}]}, "structures": {"about": "Positions in Å of the reacting groups and the atoms that hold them, with the vacuum along +z. The minima and saddles are r²SCAN+rVV10's. The slab is periodic in its plane, so two bonded atoms may be printed a cell apart.", "the path's start": "Ge33 2.75 5.68 12.73; Ge36 5.72 2.93 12.63; Ge41 4.11 4.13 14.11; Ge49 4.53 5.28 16.33; Ge56 3.26 2.15 15.30; Br80 2.40 5.39 17.30; Br81 5.68 3.83 17.75; Br83 5.35 7.41 16.90", "the saddle": "Ge33 2.78 5.70 12.70; Ge36 5.73 2.89 12.60; Ge41 4.11 4.06 14.04; Ge49 4.10 6.11 16.24; Ge56 3.25 2.18 15.33; Br80 2.66 5.55 18.05; Br81 5.76 4.17 16.48; Br83 5.49 7.82 17.22", "the surface after the step": "Ge33 2.75 5.66 12.68; Ge36 5.72 2.94 12.62; Ge41 4.05 4.11 14.09; Ge56 3.26 2.15 15.29; Br81 4.40 5.44 16.06"}, "run_times": ["search for the lowest product with the learned potential PET-MAD and D3(BJ), 3 runs (82 to 84 atoms): 166 to 248 s each on 16 vCPUs (AMD EPYC).", "relaxations with the learned potential PET-MAD and D3(BJ) (84 atoms): 149 s on 8 vCPUs (Intel Xeon).", "search for the step's paths with the learned potential PET-MAD and D3(BJ) (84 atoms): 1,506 s on 16 vCPUs (Intel Xeon).", "starts for a second search with the learned potential PET-MAD and D3(BJ) (84 atoms): 151 s on 8 vCPUs (Intel Xeon).", "searches for saddles and their ends with a learned potential, and not DFT (84 atoms): 30 s on one shared H100.", "single points on a second search's paths with the learned potential PET-MAD and D3(BJ) (84 atoms): 44 s on 4 vCPUs (Intel Xeon).", "first guesses at the step's saddles with the learned potential PET-MAD and D3(BJ) (84 atoms): 223 s on 16 vCPUs (Intel Xeon).", "relaxations with a learned potential, and not DFT (81 atoms): 6 s on one shared H100.", "checks of the proposed structures with the learned potential PET-MAD and D3(BJ) (84 atoms): 24 s on 8 vCPUs (AMD EPYC).", "single points of a molecule or a capped cluster in HSE06-D3(BJ), ωB97M-V, r²SCAN+rVV10, in a triple-zeta basis, in PySCF, 2 runs (17 atoms): 229 to 280 s each on 16 vCPUs (AMD EPYC, Intel Xeon).", "single points of a molecule or a capped cluster in HSE06-D3(BJ), ωB97M-V, r²SCAN+rVV10, in a triple-zeta basis, in PySCF, 2 runs (3 to 14 atoms): 19 to 74 s each on 8 vCPUs (AMD EPYC)."]}